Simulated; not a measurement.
{"molecule": "Zr(OMe)3(SMe)", "what": "The cross section and rate for the ionisation of (methanethiolato)trimethoxozirconium by electrons, with its polarisability, in the gas", "formula": "C4H12O3SZr", "ligands": {"OMe": "methoxo", "SMe": "methanethiolato"}, "about": "Each species is calculated as one molecule in vacuum, in its lowest form found. Molecules are chosen to fill series, and some have never been made.", "series": ["The ions of M(OMe)3(SMe), in the gas", "The ions of Zr(SMe)X3, in the gas", "The ions of Zr(OMe)3X, in the gas", "The ions of Zr(OMe)₄₋ₙ(SMe)ₙ, in the gas"], "method": {"structure": "The lowest form found of the neutral, a singlet, from starts that the learned potential OrbMol-v2 proposed. It was relaxed in ωB97X-D3(BJ), in PySCF.", "cross_section": "The binary-encounter-Bethe (BEB) model of Kim and Rudd (Phys. Rev. A 50, 3954), a formula with no fitted constant, on the binding and kinetic energies of Hartree–Fock orbitals from PySCF 2.15.1. Those are in def2-TZVP. The level with the largest share (96%) of the orbital that ωB97X-D3(BJ)'s ion lacks is moved to ωB97M-V's vertical ionisation energy, as is any that lies above that, and the others keep Hartree–Fock's energies, which are often too deep. The rates depend strongly on those levels, so they're rougher than the peak. It's the total over all the ions that a collision gives, but leaves out excitation followed by autoionisation. Orbitals of like energies are listed together. Atoms beyond Ne have that basis uncontracted, and SBKJC core potentials, after Huo and Kim (Chem. Phys. Lett. 319, 576). Ionisation from those cores is left out.", "on_G₀W₀'s_levels": "The same sum, on ωB97X-D3(BJ)'s orbitals in that basis, with their binding energies from PySCF's G₀W₀ (density-fitted, by analytic continuation), and with no level moved. Each estimates a band of the photoelectron spectrum, without spin–orbit coupling, though beyond about 20 eV a real band often breaks up into satellites. Levels that DFT puts deeper than 40 eV only keep DFT's energies, and are marked so. A level's make-up is Löwdin's, in the free atoms' orbitals.", "dipole_and_polarisability": "ωB97M-V without its VV10 term, in PySCF, with all electrons in x2c-TZVPPall and diffuse functions. The polarisability is the electronic part alone, from the dipole in small static fields."}, "checks_against_measurements": ["On 1 measured peak cross section of a transition metal's compound, BEB on Hartree–Fock's levels is off by 0.30 Å² (2.0%), but that is too few to judge. BEB on G₀W₀'s levels is off by 9.7%.", "The rates, and the cross sections away from the peak, aren't checked.", "On 23 measured first photoelectron bands of transition metals' compounds (mostly closed shells), G₀W₀ is off by a mean of 0.25 eV (2.6%) and at most 0.7 eV, which passes the limit of 5% that was set beforehand. Their deeper levels aren't checked.", "On 16 measured polarisabilities (of hydrides, halides, three metallocenes and OsO4), ωB97M-V is off by a mean of 0.31 Å³ (3.6%), which passes the limit of 6% that was set beforehand, as do its trends. It had no case like this one, so this counts as unchecked."], "vertical_ionisation_energy_eV": {"ωB97M-V": 8.4, "PBE0-D3(BJ)": 8.23, "r²SCAN-D4": 8.06, "B2GP-PLYP-D3(BJ)": 8.31}, "Hartree–Fock_orbitals_[binding_eV,kinetic_eV,electrons]": [[9.1, 20.8, 2, "moved to the ionisation energy"], [10.2, 24.5, 2], [11.7, 54.0, 2], [12.0, 50.5, 4], [12.2, 47.8, 2], [12.6, 44.8, 4], [13.0, 28.1, 2], [15.8, 25.9, 4], [16.6, 42.6, 4], [16.8, 35.4, 4], [16.8, 38.0, 4], [17.1, 44.2, 6], [22.4, 21.7, 2], [24.6, 44.0, 6], [27.5, 25.7, 2], [35.3, 70.1, 6], [42.4, 41.9, 6], [69.3, 27.7, 2], [306.7, 436.0, 8], [558.9, 794.4, 6]], "BEB_cross_section_Å²": {"10 eV": 0.419, "12 eV": 1.21, "15 eV": 3.46, "20 eV": 8.05, "30 eV": 15.3, "50 eV": 21.5, "70 eV": 23.1, "100 eV": 22.8, "200 eV": 18.4, "500 eV": 11.0, "1000 eV": 6.71}, "its_peak": {"eV": 78, "Å²": 23.2}, "BEB_rate_coefficient_for_Maxwellian_electrons_m³_per_s": {"kT = 2 eV": {"value": 7.1e-16, "with_the_methods'_highest_and_lowest_ionisation_energies": [7.1e-16, 8.3e-16]}, "kT = 3 eV": {"value": 5e-15, "with_the_methods'_highest_and_lowest_ionisation_energies": [5e-15, 5.5e-15]}, "kT = 5 eV": {"value": 3.1e-14, "with_the_methods'_highest_and_lowest_ionisation_energies": [3.1e-14, 3.2e-14]}, "kT = 10 eV": {"value": 1.6e-13, "with_the_methods'_highest_and_lowest_ionisation_energies": [1.6e-13, 1.6e-13]}}, "on_G₀W₀'s_levels": {"G₀W₀_levels_[binding_eV,kinetic_eV,electrons,make-up]": [[8.6, 23.0, 2, "82% S 3p"], [9.4, 27.6, 2, "70% S 3p"], [10.2, 57.8, 2, "76% O 2p"], [10.6, 53.1, 4, "67% O 2p"], [10.9, 48.6, 2, "58% O 2p"], [11.3, 47.7, 4, "53% O 2p"], [12.2, 26.0, 2, "44% S 3p, 32% C 2p"], [14.7, 26.6, 4, "56% C 2p, 32% H 1s"], [15.2, 40.4, 4, "42% C 2p, 32% O 2p"], [15.4, 35.1, 8, "45% C 2p, 26% O 2p"], [15.5, 46.1, 6, "44% O 2p, 29% C 2p"], [19.3, 22.6, 2, "45% S 3s"], [21.9, 46.1, 6, "35% C 2s, 31% H 1s"], [23.6, 25.8, 2, "38% C 2s, 27% S 3s"], [29.9, 70.8, 6, "60% O 2s"], [37.1, 41.0, 6, "92% Zr 4p"], [60.8, 27.8, 2, "96% Zr 4s", "DFT's"], [280.7, 435.6, 8, "99% C 1s", "DFT's"], [522.6, 793.8, 6, "100% O 1s", "DFT's"]], "BEB_cross_section_Å²": {"10 eV": 0.449, "12 eV": 1.86, "15 eV": 4.65, "20 eV": 10.5, "30 eV": 18.7, "50 eV": 25.4, "70 eV": 26.9, "100 eV": 26.3, "200 eV": 21.0, "500 eV": 12.4, "1000 eV": 7.55}, "its_peak": {"eV": 75, "Å²": 27.0}, "BEB_rate_coefficient_for_Maxwellian_electrons_m³_per_s": {"kT = 2 eV": 9.4e-16, "kT = 3 eV": 6.7e-15, "kT = 5 eV": 4e-14, "kT = 10 eV": 1.9e-13}, "agreement": "Its first level, at 8.55 eV, is 2% above ωB97M-V's vertical ionisation energy. Its peak is 16% above that on Hartree–Fock's levels, and its rate at kT = 3 eV is 33% above theirs."}, "in_ωB97M-V": {"dipole_moment_D": 2.77, "mean_polarisability_Å³": 19.5}, "atoms_in_ωB97X-D3(BJ)_Å": "Zr 0.000 0.000 0.000; C 3.207 -0.731 0.334; O 1.847 -0.409 0.286; H 3.392 -1.713 -0.135; H 3.550 -0.774 1.382; H 3.806 0.030 -0.197; C -0.314 2.789 -1.770; O -0.205 1.611 -1.030; H 0.685 3.181 -2.030; H -0.848 3.561 -1.190; H -0.871 2.610 -2.707; C -1.535 -2.518 -1.521; O -0.905 -1.450 -0.881; H -0.814 -3.326 -1.735; H -2.338 -2.930 -0.884; H -1.983 -2.191 -2.476; C -2.607 0.641 1.380; S -1.007 0.340 2.203; H -3.345 -0.099 1.718; H -2.558 0.569 0.278; H -2.966 1.651 1.621", "run_times": ["ωB97X-D3(BJ) relaxations of a neutral species, with its vibrations, and its single points in four functionals and with spin–orbit coupling, and its ions at that structure, its Hartree–Fock orbitals and its dipole in small fields, in PySCF (21 atoms): 1,782 s on 8 vCPUs (AMD EPYC).", "ωB97X-D3(BJ) single points of a neutral and its cation, with the neutral's Hartree–Fock orbitals and G0W0 levels, in PySCF (21 atoms): 396 s on 8 vCPUs (AMD EPYC)."]}